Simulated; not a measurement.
{"formula": "InAl11O17", "space_group": "P6_3/mmc", "property": "effective masses", "method": {"name": "r²SCAN without spin–orbit coupling or phonons, as the bare bands' conductivity masses, averaged over each edge's carriers at 300 K", "program": "The DFT code and BoltzTraP2 26.3.1", "known_error": "We have no test on bands as narrow as its holes', whose masses depend strongly on the functional, and whose real carriers often hop as small polarons, while in our tests the electrons' masses of 12 semiconductors were 8% off HSE06's."}, "notes": ["A carrier's mass is the harmonic mean over directions.", "The distance to the next band is the least at one k-point, among the states within 0.1 eV of the edge.", "Spin–orbit coupling on its heavy atoms can change the masses markedly.", "Values are capped at 50 mₑ. A heavier mass is only rough, and the interpolation's noise can make it far too light.", "The remaining notes are on the crystal's structure and ground state.", "The gap in r²SCAN is typically 20 to 30% too narrow, by our tests."], "values": {"electron_mass_mₑ": 1.6, "electron_masses_by_direction_mₑ": {"in the ab plane": 1.1, "along c": 28}, "electron_density_of_states_mass_mₑ": 4.1, "effective_density_of_conduction_states_at_300_K_per_cm3": 2.1e+20, "conduction_bottom_at": "M", "distance_to_the_next_conduction_band_eV": 0.0, "hole_mass_mₑ": 4.6, "hole_masses_by_direction_mₑ": {"in the ab plane": 3.1, "along c": "over 50"}, "hole_density_of_states_mass_mₑ": 8.1, "effective_density_of_valence_states_at_300_K_per_cm3": 5.8e+20, "valence_top_at": "K", "distance_to_the_next_valence_band_eV": 0.0}, "structure": {"cell": {"a": 5.597, "c": 22.855}, "sites": [["In", "2c", "1/3", "2/3", 0.25], ["Al", "2a", 0, 0, 0], ["Al", "4f", "1/3", "2/3", 0.5247], ["Al", "4f", "1/3", "2/3", 0.6752], ["Al", "12k", 0.1673, 0.3346, 0.1053], ["O", "2d", "1/3", "2/3", 0.75], ["O", "4e", 0, 0, 0.1396], ["O", "4f", "1/3", "2/3", 0.0548], ["O", "12k", 0.157, 0.314, 0.5491], ["O", "12k", 0.4985, 0.997, 0.1436]], "relaxed_in": "r²SCAN", "starting_structure": "a calculated one from the Materials Project"}, "ground_state": {"method": "r²SCAN", "program": "dft", "energy_above_hull_meV_per_atom": 38, "magnetic_order": "none"}, "notes_on_the_results": {"notes": ["Holes, whose edge lies at K: 3.10 mₑ in the ab plane and 86 along c, with a harmonic mean of 4.57. Their density-of-states mass, with all bands and valleys, is 8.07 mₑ. Two bands meet at the edge."]}, "run_times": {"this_property": ["r²SCAN single point with band energies, 5 runs (58 atoms, 16 k-points): from 11 s (bands at 12 k-points) to 87 s (bands at 320 k-points) on 16 vCPUs (AMD EPYC), summing to 3.9 min.", "r²SCAN single point with band energies (58 atoms, 16 k-points, bands at 1 k-point): 38 s on 4 vCPUs (Intel Xeon).", "BoltzTraP2, band interpolation and Boltzmann transport (58 atoms, 4 bands, 83 irreducible k-points): 2 s on 4 vCPUs (AMD EPYC).", "Together these used 64 vCPU-minutes."]}}